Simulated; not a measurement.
{"material": "amorphous TiO₂", "defect": "interstitial Li", "method": "These results are calculated by density functional theory, in the hybrid HSE06 unless a key names another functional. The film is modelled by 6 periodic cells, with no surface, which were chosen from 8 for a low energy and a wide gap. First the learned potential PET-MAD-S 1.6 quenched them from the melt at about 50 K/ps, with springs to keep hot anions from pairing. r²SCAN then aged each by keeping whichever of over 100 local disturbances lowered it, and r²SCAN+rVV10 relaxed it to zero stress. Plain r²SCAN then relaxed its atoms once more. Each site is a random hollow of a cell. The film only relaxes about the defect, and isn't melted or annealed with it, so an impurity that was there during growth may be bonded otherwise. The search can move the defect by a bond or more, and to another place at each charge. Our plane-wave PAW DFT code relaxed each charge at fixed volume and spin, first in r²SCAN (500 eV) from distorted starts and from the neighbouring charges' structures, and then in HSE06 (450 eV) from the best of those, at Γ. Spin–orbit coupling and zero-point motion are left out. Charged cells have Kumagai and Oba's correction, and vertical levels that of Gake et al., both in our own code, with the film's dielectric constants from perturbation theory in r²SCAN, at Γ in one to three of its cells.", "known_error": "In our tests, mostly on vacancies, H and main-group guests in oxides and nitrides, a site's thermodynamic level in HSE06 moved by 0.05 eV in VASP at the same structures (root mean square), by 0.2 in a cell four times as large, and by 0.2 with 60% more starts, which moved a mean of six sites by 0.1. Most hardly moved, and a few by 1 eV or more. Those starts moved HSE06's vertical levels by 0.4 eV, and formation energies in both HSE06 and r²SCAN by 0.2, apart from two sites in Si₃N₄. Where we compared them, HSE06's gaps of such cells lay from about 1.5 eV under measured ones (SiO₂ and AlN) to about 1 over (Nb₂O₅), so whether a level near an edge is in a real film's gap isn't settled.", "check_against_measurements": "In HSE06, eleven vertical levels in amorphous oxides were 0.9 eV from measured absorption, photoemission and detrapping energies (root mean square), which misses our bar of 0.6, though an absorption also has the attraction that these leave out. The error in a change was 1.2 eV, against 2.1 for predicting none. HSE06's thermodynamic levels in two silicate glasses failed against redox potentials in melts: under 80% of pairs were in order, and changes were worse than predicting none. A melt compensates each charge and these cells don't, and the errors follow the defect's charge, by about 1 eV for each unit.", "definitions": "A level is the Fermi level at which two relaxed charges are equal in energy, whatever barrier lies between them. A vertical level keeps the atoms of its first charge, and has no attraction between electron and hole. Each method's edges are its own highest filled and lowest empty levels of the same cell with nothing added. They can be tail states, and they and the film's own traps can lie on the miscoordinated atoms that a fast quench leaves. U is the level at which a charge gains an electron less that at which it loses one. It is given only at sites where every carrier is on or beside the defect, and the spin on the Li changes in both steps with no bond between anions made or broken, so its mean needn't be the difference of the mean levels. A carrier counts as spread if under about half of it lies in a sphere of 15 atoms' volume. So small a cell can't hold a shallow, hydrogen-like state. A state with no unpaired electron is spin-restricted. Each method has its own state of each charge, which is the lowest that it found, except that one with a spread carrier has to be 0.7 eV lower to count, and one with a carrier trapped elsewhere 0.5 eV. Charges that weren't tried can be lower, as the film itself can trap further carriers. A bond is any contact within 0.45 Å of the covalent radii's sum that no third atom bridges at over 80°. Formation energies have the Fermi level at the method's own valence edge, and exchange atoms with bcc Li. They leave out what the glass itself gained, where undoing the defect shows a gain. If the Li held all the change, its formal valence would be the charge. An atom's spin or share is that in its Voronoi cell.", "charges_tried": ["+1", "0"], "site": "4 of 6", "place_angstrom": [3.33, 3.74, 5.28], "the_host_cells_atoms_by_number_of_bonds_in_r2scan": {"O": {"2": 16, "3": 46, "4": 10}, "Ti": {"4": 2, "5": 7, "6": 22, "7": 5}}, "structure_before_relaxing_made_from_the_r2scan_host": {"lattice_angstrom": [[10.589, 0.21, 0.247], [0.209, 10.843, 0.093], [0.248, 0.098, 10.787]], "positions_angstrom": {"O1": [4.36, 4.48, 0.69], "O2": [4.4, 3.55, 3.91], "O3": [6.6, 5.68, 9.8], "O4": [8.26, 1.69, 6.59], "O5": [0.23, 1.23, 9.55], "O6": [7.53, 3.65, 0.26], "O7": [5.27, 7.75, 9.95], "O8": [6.3, 8.4, 4.4], "O9": [2.71, 1.0, 9.96], "O10": [9.65, 1.86, 1.42], "O11": [5.15, 6.38, 3.42], "O12": [9.17, 4.1, 5.79], "O13": [9.73, 1.47, 4.36], "O14": [2.16, 7.64, 7.29], "O15": [6.7, 1.44, 4.33], "O16": [5.92, 8.26, 1.43], "O17": [1.65, 4.91, 0.65], "O18": [1.21, 3.0, 5.16], "O19": [9.97, 8.36, 7.82], "O20": [5.02, 11.01, 8.32], "O21": [1.53, 2.36, 2.55], "O22": [9.52, 4.67, 0.93], "O23": [6.15, 6.33, 6.13], "O24": [5.36, 10.74, 5.59], "O25": [3.48, 8.51, 4.7], "O26": [8.58, 3.46, 3.26], "O27": [1.55, 10.95, 1.4], "O28": [8.72, 2.81, 9.04], "O29": [8.7, 8.13, 2.75], "O30": [2.65, 4.91, 3.05], "O31": [4.94, 8.17, 7.07], "O32": [1.84, 6.01, 9.26], "O33": [10.25, 10.26, 3.14], "O34": [4.23, 5.68, 8.46], "O35": [10.91, 2.48, 7.53], "O36": [5.1, 2.55, 6.89], "O37": [10.17, 9.68, 0.49], "O38": [9.34, 7.13, 9.93], "O39": [0.26, 6.91, 0.8], "O40": [6.67, 3.71, 5.25], "O41": [6.74, 1.2, 0.63], "O42": [2.88, 9.31, 10.65], "O43": [2.73, 1.71, 7.47], "O44": [11.11, 8.79, 5.41], "O45": [5.82, 2.89, 9.52], "O46": [7.45, 5.16, 7.65], "O47": [3.3, 1.69, 4.91], "O48": [8.9, 10.67, 8.82], "O49": [8.42, 9.99, 5.31], "O50": [7.3, 6.3, 1.31], "O51": [4.2, 1.84, 1.37], "O52": [4.95, 10.31, 0.23], "O53": [2.67, 10.22, 6.71], "O54": [0.58, 3.67, 9.79], "O55": [10.02, 5.3, 8.28], "O56": [1.89, 4.13, 7.5], "O57": [6.98, 10.3, 2.7], "O58": [10.8, 6.26, 3.55], "O59": [3.26, 3.32, 9.47], "O60": [7.68, 5.84, 3.73], "O61": [0.97, 5.72, 5.89], "O62": [1.43, 8.18, 2.59], "O63": [10.82, 11.07, 6.74], "O64": [1.62, 10.93, 4.31], "O65": [6.15, 3.85, 2.23], "O66": [8.93, 6.74, 6.02], "O67": [0.88, 9.55, 8.85], "O68": [3.35, 6.85, 1.35], "O69": [7.35, 7.69, 8.48], "O70": [3.64, 5.91, 5.79], "O71": [7.95, 9.17, 10.67], "O72": [3.68, 9.83, 2.31], "Ti73": [6.67, 10.25, 0.93], "Ti74": [4.72, 7.19, 5.14], "Ti75": [4.5, 4.93, 2.55], "Ti76": [3.33, 4.97, 10.17], "Ti77": [9.33, 1.34, 7.91], "Ti78": [10.54, 7.0, 5.12], "Ti79": [0.19, 1.1, 2.45], "Ti80": [3.29, 0.39, 0.86], "Ti81": [7.06, 7.41, 10.6], "Ti82": [7.59, 5.26, 5.56], "Ti83": [10.26, 8.7, 2.05], "Ti84": [9.67, 3.01, 10.75], "Ti85": [5.87, 6.61, 8.03], "Ti86": [2.47, 3.14, 3.86], "Ti87": [4.48, 9.92, 6.96], "Ti88": [1.69, 1.22, 5.97], "Ti89": [2.62, 5.83, 7.33], "Ti90": [1.63, 6.22, 1.99], "Ti91": [8.24, 2.57, 4.84], "Ti92": [4.11, 8.37, 0.59], "Ti93": [1.15, 9.03, 7.07], "Ti94": [7.24, 4.03, 9.18], "Ti95": [2.43, 9.41, 3.56], "Ti96": [5.74, 2.72, 0.76], "Ti97": [8.95, 6.79, 8.0], "Ti98": [1.48, 10.5, 10.35], "Ti99": [6.82, 10.24, 4.49], "Ti100": [10.8, 4.31, 6.84], "Ti101": [9.6, 9.2, 9.55], "Ti102": [10.9, 5.87, 10.48], "Ti103": [1.59, 2.42, 8.87], "Ti104": [5.2, 2.29, 5.07], "Ti105": [4.44, 1.93, 8.4], "Ti106": [7.01, 7.44, 2.92], "Ti107": [10.11, 10.49, 5.02], "Ti108": [7.96, 4.62, 2.05], "Li109": [3.33, 3.74, 5.28]}}, "gap_in_hse06_ev": 4.23, "gap_in_r2scan_ev": 2.96, "levels": [{"charges": "+1/0", "above_valence_edge_in_hse06_ev": 3.58, "below_conduction_edge_in_hse06_ev": 0.66, "above_valence_edge_in_r2scan_ev": 2.75, "notes_on_hse06": ["Here the spin changes on the atoms beside the Li, and hardly on the Li itself."]}], "vertical_levels": [{"from_charge": "0", "to_charge": "+1", "above_valence_edge_in_hse06_ev": 2.5, "below_conduction_edge_in_hse06_ev": 1.74}], "states_in_hse06": [{"charge": "+1", "unpaired_electrons": 0, "lowest_of_the_charges_tried_at_fermi_levels": "below 3.58 eV", "formation_energy_in_r2scan_ev": -4.69, "correction_included_in_hse06_ev": 0.11, "bonds_of_the_added_Li": "O at 1.92, O at 2.01, O at 2.03, O at 2.07, O at 2.27 Å", "unpaired_electrons_tried_in_either_method": [0], "starts": {"HSE06": 1, "r²SCAN": 6}, "largest_force_ev_per_angstrom": 0.028, "relaxed_positions_of_atoms_that_moved_over_0.15_angstrom": {"O36": [5.01, 2.65, 6.8], "Ti104": [5.13, 2.09, 5.04], "Li109": [5.01, 4.56, 5.97]}}, {"charge": "0", "unpaired_electrons": 1, "carriers": "on or beside the defect", "lowest_of_the_charges_tried_at_fermi_levels": "above 3.58 eV", "formation_energy_in_r2scan_ev": -1.94, "bonds_of_the_added_Li": "O at 1.93, O at 2.01, O at 2.03, O at 2.06, O at 2.20 Å", "atoms_with_most_spin": [{"atom": "Ti104", "spin": 0.86, "from_the_added_atom_angstrom": 2.6, "bonds": "O at 1.94, O at 1.99, O at 1.99, O at 2.04, O at 2.25, O at 2.26 Å"}], "other_minima": [{"uncorrected_energy_over_this_in_hse06_ev": -0.25, "unpaired_electrons": 1, "carriers": "some trapped elsewhere in the film"}], "unpaired_electrons_tried_in_either_method": [1], "starts": {"HSE06": 2, "r²SCAN": 15}, "largest_force_ev_per_angstrom": 0.022, "relaxed_positions_of_atoms_that_moved_over_0.15_angstrom": {"O15": [6.87, 1.34, 4.35], "O23": [6.09, 6.19, 6.15], "O36": [5.0, 2.74, 6.86], "Ti104": [5.19, 2.08, 4.99], "Li109": [4.97, 4.52, 5.91]}}]}